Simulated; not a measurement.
{"material": "amorphous Si₄₃Y₂₆Al₂₄B₇ oxynitride with 20% N", "nominal_atomic_percent": {"Al": 9.38, "B": 2.74, "N": 12.18, "O": 48.74, "Si": 16.8, "Y": 10.16}, "how_its_cells_were_made": "The learned potential PET-MAD-S 1.6 cooled 6 melts of about 99 atoms (starting temperature 4200 to 4400 K) at 120 K/ps, with its pressure corrected to DFT's, to 45% of their starting temperature, and then to 300 K in a few ps. VASP, in r²SCAN+rVV10 without spin, then relaxed each glass's atoms and volume at 0 K. Springs kept the hot anions from pairing. So fast a quench leaves more disorder than a real glass has, and the composition may really crystallise or unmix.", "cell": "Number 3 of 6. One cell's values scatter about the glass's.", "atoms_in_the_cell": {"Al": 10, "B": 2, "N": 12, "O": 49, "Si": 17, "Y": 10}, "structure": {"method": "A learned potential's quench, last relaxed in r²SCAN+rVV10 by our DFT code.", "cubic_cell_side_angstrom": 10.833, "positions_angstrom": {"Al": [[9.79, 10.71, 2.51], [4.28, 4.33, 9.84], [1.66, 10.8, 0.96], [2.92, 8.22, 2.62], [2.38, 7.13, 10.59], [3.52, 3.26, 3.95], [5.11, 7.21, 1.37], [10.59, 8.51, 7.62], [7.27, 2.45, 5.95], [8.89, 4.45, 4.18]], "B": [[3.03, 4.74, 6.47], [0.7, 0.16, 6.44]], "N": [[9.5, 9.51, 1.17], [3.29, 6.77, 1.4], [5.45, 4.96, 8.6], [8.0, 5.85, 7.74], [7.05, 9.24, 10.64], [0.88, 10.08, 10.35], [0.47, 7.29, 0.04], [7.29, 8.46, 2.73], [9.96, 10.07, 4.29], [4.95, 7.83, 8.07], [3.09, 5.81, 9.43], [9.54, 8.72, 9.28]], "O": [[8.27, 0.43, 9.07], [7.04, 9.02, 8.3], [0.49, 8.06, 5.53], [5.68, 8.88, 5.06], [10.63, 10.54, 7.31], [4.74, 8.6, 2.51], [9.41, 7.38, 3.81], [3.77, 5.87, 6.7], [7.38, 3.17, 7.54], [3.92, 0.14, 4.7], [0.29, 1.31, 5.54], [8.51, 7.12, 0.88], [10.09, 4.14, 8.19], [3.13, 8.69, 10.17], [8.33, 5.41, 2.83], [8.7, 1.41, 6.06], [7.82, 4.31, 9.84], [2.92, 0.17, 8.87], [1.85, 4.48, 7.13], [1.58, 8.71, 8.03], [4.92, 2.3, 3.5], [2.28, 1.48, 0.32], [1.58, 5.7, 4.76], [3.36, 2.94, 9.32], [3.35, 3.73, 5.59], [0.49, 0.66, 2.09], [7.47, 3.49, 4.53], [3.8, 4.68, 3.05], [10.53, 6.61, 7.78], [1.82, 4.48, 1.09], [6.1, 6.19, 2.37], [4.53, 4.36, 0.73], [9.72, 4.83, 5.72], [9.06, 8.45, 6.34], [1.05, 2.11, 8.83], [2.47, 9.88, 2.2], [10.45, 4.07, 3.36], [5.62, 7.17, 10.54], [1.99, 2.5, 3.58], [1.2, 7.59, 3.0], [7.09, 6.46, 4.77], [9.73, 2.35, 10.62], [1.89, 10.51, 6.08], [7.69, 3.13, 1.32], [5.98, 1.34, 5.71], [2.95, 8.11, 4.57], [9.87, 4.69, 0.5], [9.29, 1.43, 3.39], [6.14, 10.81, 3.33]], "Si": [[2.11, 9.59, 9.29], [9.6, 0.82, 4.87], [4.3, 6.24, 8.25], [9.56, 5.38, 7.24], [8.7, 3.54, 0.17], [8.0, 8.65, 1.15], [2.44, 1.62, 9.53], [5.28, 0.93, 4.34], [9.83, 8.49, 4.9], [3.27, 5.07, 1.58], [1.54, 7.25, 4.56], [5.96, 8.33, 9.46], [10.57, 8.88, 10.69], [8.13, 9.72, 9.35], [5.95, 9.2, 3.47], [7.47, 6.77, 3.25], [7.06, 4.55, 8.35]], "Y": [[1.88, 0.3, 3.95], [9.7, 1.75, 8.39], [0.89, 3.74, 5.21], [0.4, 2.86, 1.7], [6.96, 7.6, 6.53], [6.26, 3.99, 2.56], [3.76, 9.23, 6.28], [1.28, 4.38, 9.15], [10.43, 6.31, 2.04], [9.23, 6.37, 9.82]]}}, "density": {"method": "The volume that VASP's r²SCAN+rVV10 gave after the learned potential's quench.", "known_error": "It was 4% from the measured density (root mean square) in 45 oxide glasses and dense films.", "g_per_cm3": 3.41}, "thermal_conductivity": {"method": "Calculated by the harmonic theory of Allen and Feldman, in r²SCAN+rVV10 without spin, by our plane-wave PAW DFT code. That relaxed the cell's atoms again at its volume, to 0.003 eV/Å, and found its force constants by perturbation theory, at 500 eV and Γ. They were interpolated to 4×4×4 wavevectors, with the long-ranged forces of the Born charges. A mode's diffusivity sums its couplings to the others by the heat flux, and we gave that sum's delta function a Gaussian's standard deviation of 1.4 meV, which is four spacings of the lower half of the modes. The modes have Bose–Einstein statistics, and the structure is frozen at every temperature. Anharmonicity, the long free paths of sound waves, any electrons' heat and a film's interfaces are left out.", "known_error": "It usually reads low, and it failed its check on films. For about 55 bulk oxide glasses at room temperature, it gave a median 0.8 of the measured value, and 0.65 to 1.1 for eight in ten. About a quarter of those were measured as diffusivities, which we multiplied by our own heat capacities. For 19 oxide and nitride films the median was 0.8 too, but that range was 0.5 to 1.6, and it predicted the changes between one laboratory's films no better than assuming none. In–Zn and In–Ga–Zn oxides read 0.45 to 0.75, and no oxide of Hf or Zr could be checked. Other temperatures are nearly unchecked, and the cold values can be much lower still, as Si₃N₄'s was at 100 K.", "at_300_k_w_per_m_k": 0.854, "along_x_y_and_z_at_300_k_w_per_m_k": [0.847, 0.839, 0.876], "by_temperature_w_per_m_k": {"100 K": 0.414, "150 K": 0.582, "200 K": 0.702, "250 K": 0.789, "300 K": 0.854, "400 K": 0.941, "500 K": 0.994, "600 K": 1.03}}, "dielectric_response": {"method": "Perturbation theory in r²SCAN+rVV10 by our DFT code, on a shifted 2×2×2 mesh, with the ions' part from the harmonic modes at Γ. One soft mode can dominate that part in a cell.", "known_error": "These weren't themselves checked against measurements. In 356 oxide cells both constants were a median 2% above those of a method in VASP, whose static constant erred by about 25% against measured oxides. That one was 1.6 to 1.8 times too high for five of nine films with much La or Zr, and only 0.4 to 0.6 of the four highest measured constants, those of Nb₂O₅, SrTa₂O₆, LaLuO₃ and a bismuth borate.", "electronic_dielectric_constant": 3.1, "static_dielectric_constant": 9.45, "mean_born_charges_e": {"Al": 2.74, "B": 2.26, "N": -2.23, "O": -1.92, "Si": 3.1, "Y": 3.64}}, "run_times": ["r²SCAN+rVV10 relaxation, perturbation theory with a field and Allen–Feldman sums in our DFT code (100 atoms): 413 s on 16 vCPUs (AMD EPYC)."]}